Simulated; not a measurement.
{"formula": "Co2Al9", "space_group": "P2_1/c", "property": "surface energy and work function", "of": {"face": "(0 1 0)", "termination": "Al, with Al at 0.61 Å beneath it as cut"}, "method": {"name": "r²SCAN on a slab", "program": "dft", "known_error": "In our r²SCAN tests, work functions were 0.2 eV too low on average and up to 0.7 (37 faces of 16 crystals), and five elements' mean surface energies within 21% of measurement; compounds' are untested."}, "notes": ["The slab has no spin, so any moment that Co would take up at the face is left out.", "The surface stress is rough: in our test on one face of a metal, it went from 0.8 to 1.9 N/m with the mesh and the thickness.", "The cut isn't flat, but goes round some atoms.", "The cut breaks 38.6 Al–Al (2.72 to 3.05 Å) and 11.6 Co–Al (2.41 to 2.48 Å) bonds per nm², for the two new faces together.", "The slab is bare and stoichiometric. A learned potential (PET-OMat) chose its cut and starting positions, from which r²SCAN relaxed it. A reconstruction may have been missed, and no other thickness was tried."], "structure": {"cell": {"a": 6.144, "b": 6.234, "c": 8.472, "beta": 95.1}, "sites": [["Co", "4e", 0.2636, 0.1178, 0.8335], ["Al", "2a", 0, 0, 0], ["Al", "4e", 0.0874, 0.7101, 0.2297], ["Al", "4e", 0.2159, 0.1142, 0.5435], ["Al", "4e", 0.3905, 0.6916, 0.4972], ["Al", "4e", 0.4068, 0.0362, 0.2671]], "relaxed_in": "r²SCAN", "starting_structure": "a calculated one from the Materials Project", "slab": {"atoms": 44, "thickness_A": 12.5, "surface_cell": {"a": 6.14, "b": 8.47, "gamma": 84.9}}}, "values": {"surface_energy_J_per_m2": 1.63, "work_function_eV": 4.34, "tensile_surface_stress_averaged_over_directions_N_per_m": 0.8, "outer_atoms_move_out_from_slab_middle_A": {"Al": -0.66}}, "ground_state": {"method": "r²SCAN", "program": "dft", "energy_above_hull_meV_per_atom": 0, "magnetic_order": "none"}, "run_times": {"this_property": ["The learned potential PET-OMat, first guess at the structure, which DFT may not use (22 atoms): 15 s on 4 vCPUs (AMD EPYC).", "The learned potential PET-OMat, screening and relaxations of candidate slabs, 4 runs: from 88 s (at most 200 atoms, 1 face) to 5.3 min (at most 112 atoms, 12 faces) on 16 vCPUs, summing to 10 min.", "r²SCAN relaxation in a fixed cell, 3 runs (cell with vacuum): from 5.2 min (66 atoms, 20 k-points, 6 steps) to 6.7 min (44 atoms, 36 k-points, 6 steps) on 16 vCPUs (AMD EPYC), summing to 17 min.", "r²SCAN single point, 6 runs: from 34 s (22 atoms, 648 k-points) to 3.0 min (44 atoms, 81 k-points, cell with vacuum) on 16 vCPUs, summing to 9.5 min.", "Together these used 9.9 vCPU-hours.", "These runs were for 3 cuts of its faces together."]}}